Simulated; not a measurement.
{"formula": "HfMnZn11", "space_group": "C2/m", "property": "Bader charges", "method": {"name": "r²SCAN, with Bader's analysis of the density", "program": "our DFT code", "known_error": "In our tests on over 100 crystals, our DFT code's and VASP's mean charges of an element differed by 0.01 e in the median, and by about 0.3 e at most, in perchlorates, where our DFT code's match a calculation with all the electrons."}, "notes": ["Sites are numbered by element in the order of the structure's list, and are given only where an element's atoms differ by 0.05 e or more.", "A Bader charge is not an oxidation state: in a salt it's usually smaller, and in an alloy it also counts how the atoms share the space.", "Our own script averages the atoms' charges, and gives any maximum of the density on a bond between two like atoms of a non-metal or metalloid to those atoms.", "Electrons between the atoms, as in an electride, count as an atom's unless the density has a maximum there.", "The values leave out spin–orbit coupling.", "The remaining notes are on the crystal's structure and ground state.", "r²SCAN can give a metal moments that are too large, or that the real one lacks, and can choose the wrong order."], "structure": {"cell": {"a": 5.139, "b": 12.164, "c": 6.56, "beta": 112.29}, "sites": [["Hf", "2a", 0, 0, 0], ["Mn", "2c", 0, 0, 0.5], ["Zn", "2d", 0, 0.5, 0.5], ["Zn", "4e", 0.25, 0.25, 0], ["Zn", "8j", 0.1064, 0.3936, 0.212], ["Zn", "8j", 0.1676, 0.174, 0.3501]], "relaxed_in": "r²SCAN", "starting_structure": "a calculated one from the Alexandria database"}, "values": {"mean_charges_e": {"Hf": 1.47, "Mn": 0.28, "Zn": -0.16}, "charges_of_unlike_sites_e": {"Zn1": -0.17, "Zn2": -0.15, "Zn3": -0.21, "Zn4": -0.12}, "mean_basin_volumes_Å3": {"Hf": 16.7, "Mn": 12.7, "Zn": 14.6}}, "ground_state": {"method": "r²SCAN", "program": "our DFT code", "energy_above_hull_meV_per_atom": 31, "magnetic_order": "antiferromagnetic"}, "run_times": {"this_property": ["Our DFT code, r²SCAN single point with Bader charges (26 atoms, 224 k-points, spin-polarised): 1.8 min on 16 vCPUs (AMD EPYC)."]}}